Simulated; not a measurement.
{"material": "amorphous SiO₂/largely crystalline HfO₂ with an oxide layer of 75% Tb and 25% Ti", "family": "dipole layers between amorphous silica and largely crystalline hafnia", "design": {"dopant": "Ti", "codopant": "Tb", "share": 75}, "added_cations_1e14_per_cm2": {"Tb": 5.44, "Ti": 1.81}, "method": "Learned potentials made this structure. NEP89 quenched the two films, and PET-MAD relaxed them, and then, with every mass set to 25 u, melted the middle of the stack at 5000 K, held it at 3200 K for 4.5 ps, cooled it to 1400 K in 9 ps and then to 100 K, and relaxed it. r²SCAN in our DFT code at 500 eV (PAW, Γ point, dipole correction) then relaxed it for up to 12 steps, towards 0.12 eV/Å. Atoms tagged 0 stayed where the potentials put them, and those tagged 2 moved as one body. The undoped stacks' and crystalline oxides' values were calculated beforehand in our DFT code, with the same PAW files. A threshold shift is the vacuum step of a blank, which is the same stack with a layer of HfO₂, less this stack's. The learned potential is poor for open 4f shells, so it melted Y in place of Tb, and only the DFT relaxation tells the two apart. There Tb is trivalent, with its 4f electrons held in the core, so their levels are left out of the gap.", "check_against_measurements": "This method missed its check: for six elements, differences between mean shifts were 0.32 V off, where 0.25 was allowed and predicting no change gives 0.44. That supports a large change's direction, and not its size. The other quantities are unchecked. No measured shift was compared for Tb. Measured with Ti alone, in other stacks: about +0.25 V for 1 nm of its oxide (Maeng et al., Applied Physics Letters 96, 082905, 2010).", "limits": "There is no silicon channel, gate metal or fixed charge, and the layer was put at the interface by hand. The potentials have no explicit long-range electrostatics. PET-MAD's energies favour large dipoles more than r²SCAN's do, so it probably exaggerates differences between layers. The slab's free faces can set its gap. The melt's height is fixed by an assumed volume for each oxide, which the added thickness mostly repeats.", "note": "This is one small glass. Its step scatters from glass to glass by 0.6 to 1.2 V, depending on the layer, so only the mean of many is a prediction. A state's shares are as our DFT code divides it among the atoms, and another division would give other shares.", "caution": "Some of these results are doubtful; see the notes after them.", "zero_of_the_shifts": "The blank only adds HfO₂ to HfO₂, which should shift nothing, yet its vacuum step lies 0.26 ± 0.05 V from that of the stack with no layer, for an unknown cause. So the zero of these shifts is unsure by about that much, and those from the blank were mostly more negative than the measured ones. This layer's mean shift is negative from the blank and positive from the stack with no layer, so the calculation doesn't show which way it moves a threshold.", "threshold_shift_of_all_cells_V": {"mean": -0.257, "standard_error": 0.068, "cells": 128, "mean_from_the_stack_with_no_layer": 0.008}, "r2SCAN": {"vacuum_step_hafnia_less_silica_eV": -2.087, "slab_gap_eV": 3.572, "highest_filled_state_shares": {"O": 0.95, "Si": 0.03, "Hf": 0.0, "Ti": 0.0, "Tb": 0.02}, "lowest_empty_state_shares": {"O": 0.19, "Si": 0.01, "Hf": 0.03, "Ti": 0.76, "Tb": 0.01}, "threshold_shift_V": 0.735, "largest_force_left_eV_per_angstrom": 0.104, "dopants": {"Tb": {"effective_coordination_number": 5.19, "oxygen_bond_angstrom": 2.254, "share_of_its_oxygens_on_Si": 0.46, "share_of_its_oxygens_on_Hf": 0.5}, "Ti": {"effective_coordination_number": 4.27, "oxygen_bond_angstrom": 1.864, "share_of_its_oxygens_on_Si": 0.4, "share_of_its_oxygens_on_Hf": 0.4}}, "Si_O_Si_bridges": 39, "oxygens_on_one_Si": 18, "O_O_bonds": 0}, "structure_from_the_learned_potentials": {"cell_angstrom": [10.5, 10.5, 29.0], "elements": "O O O O Si O O Si O Si O Si O O O O O Si Si O O Si Si Si O Si O O O Si O O O Si Si O O O Si O Si O O Si O Si O O Si O O O O O Si O O O O O O Si O Si Si O O O Si O O Si O O Hf O O O O O Hf O Hf Hf O O O Hf Hf O Hf Hf O O Hf Hf O O O O O O O O O Hf O O Hf Hf O O O O O O O Hf O O O Hf Hf Hf O Hf Hf O O O Hf O O O Hf O O O Hf O Hf O Hf O O Ti O O O O Tb Ti O O O Tb Tb Tb O O Tb Tb O O O", "tags": "111010101100111010101010011111110101000001110000000000011001110011110001112212122212112122222111111122121221212212112121112111222212211221112122111111111111111111111", "positions_angstrom": [[4.462, 8.619, 12.638], [7.939, 8.285, 9.737], [7.978, 6.609, 11.749], [5.884, 2.443, 5.51], [10.125, 0.786, 10.326], [0.564, 1.267, 5.425], [6.433, 1.393, 15.976], [8.22, 1.629, 8.31], [8.824, 5.939, 9.353], [3.138, 3.644, 10.502], [4.979, 0.571, 7.275], [3.121, 4.092, 7.692], [7.376, 9.252, 12.102], [1.863, 8.464, 12.358], [9.785, 8.303, 11.854], [8.508, 2.124, 5.27], [9.973, 0.842, 11.91], [9.2, 8.319, 5.887], [1.378, 8.718, 9.004], [8.0, 7.351, 5.281], [5.514, 0.678, 9.931], [5.835, 0.018, 8.528], [8.239, 8.205, 11.34], [1.862, 1.843, 8.787], [3.276, 1.653, 5.641], [4.31, 8.01, 8.97], [8.668, 1.502, 9.864], [3.232, 4.702, 9.221], [6.774, 4.74, 10.471], [3.187, 7.852, 13.124], [4.418, 3.856, 11.422], [2.985, 8.93, 9.318], [7.012, 6.582, 7.558], [8.265, 5.249, 10.736], [3.934, 6.487, 6.18], [0.334, 9.897, 9.595], [9.583, 1.3, 7.507], [5.411, 6.386, 5.485], [4.66, 1.943, 6.46], [0.157, 7.94, 5.238], [6.974, 6.236, 5.957], [0.982, 7.458, 10.01], [3.05, 2.142, 9.876], [10.432, 1.568, 15.774], [1.915, 0.639, 7.695], [9.534, 1.0, 5.903], [1.792, 3.168, 7.824], [2.84, 7.321, 5.32], [8.152, 7.243, 8.518], [7.395, 0.229, 8.122], [2.162, 9.77, 5.434], [4.149, 7.168, 7.621], [7.429, 4.682, 5.638], [3.195, 5.057, 6.405], [1.643, 8.293, 5.817], [7.908, 4.065, 14.172], [4.742, 7.081, 10.198], [9.048, 9.944, 5.636], [7.467, 2.858, 7.552], [9.108, 4.301, 11.743], [1.914, 4.09, 11.516], [5.416, 1.705, 14.786], [4.41, 3.12, 7.549], [1.981, 0.748, 6.05], [1.979, 5.179, 12.718], [0.608, 1.916, 9.75], [5.568, 8.939, 8.617], [2.002, 4.607, 14.222], [7.337, 3.072, 5.944], [9.196, 7.953, 7.49], [1.437, 8.235, 7.414], [0.722, 7.632, 11.605], [3.743, 2.902, 20.196], [0.982, 0.338, 16.02], [2.216, 0.54, 23.334], [0.463, 6.938, 23.758], [6.473, 9.149, 16.958], [2.219, 9.786, 21.75], [2.213, 4.541, 17.127], [5.717, 9.794, 21.747], [9.215, 0.541, 23.332], [5.716, 7.267, 21.947], [5.265, 5.616, 11.398], [5.716, 0.543, 23.331], [6.807, 8.266, 19.97], [5.331, 3.34, 14.696], [5.716, 2.017, 21.941], [5.661, 6.442, 19.889], [7.467, 8.38, 22.23], [7.467, 4.498, 23.704], [5.716, 5.793, 23.335], [0.468, 3.126, 22.232], [3.967, 4.497, 23.707], [9.244, 0.617, 18.174], [5.769, 2.092, 19.543], [2.298, 4.101, 19.162], [5.649, 7.124, 18.012], [3.914, 1.431, 15.51], [9.079, 7.181, 18.336], [3.635, 5.61, 19.374], [0.466, 4.496, 23.704], [9.217, 7.262, 21.938], [5.872, 5.844, 13.25], [7.469, 6.94, 23.757], [5.833, 1.108, 13.394], [7.467, 3.13, 22.23], [2.216, 7.259, 21.944], [7.559, 6.422, 15.347], [3.965, 8.378, 22.234], [9.318, 5.844, 19.768], [7.466, 9.748, 23.705], [0.465, 9.746, 23.701], [6.584, 0.545, 18.574], [2.216, 2.009, 21.943], [4.345, 0.422, 19.715], [1.649, 10.39, 18.682], [3.964, 6.939, 23.762], [5.465, 9.335, 18.827], [9.217, 2.012, 21.943], [7.651, 2.614, 20.084], [0.953, 5.515, 19.666], [2.777, 0.436, 16.897], [3.966, 3.129, 22.232], [7.765, 0.203, 16.8], [10.29, 5.464, 15.518], [9.467, 2.444, 19.022], [2.216, 5.789, 23.336], [5.716, 4.545, 21.749], [3.966, 1.689, 23.758], [3.968, 9.747, 23.707], [2.177, 7.191, 19.641], [7.465, 1.69, 23.756], [9.214, 9.79, 21.747], [2.978, 7.784, 14.704], [2.515, 1.051, 19.964], [9.217, 4.539, 21.746], [0.466, 1.687, 23.762], [0.48, 8.164, 20.14], [7.596, 7.482, 17.005], [2.806, 2.109, 18.062], [9.216, 5.792, 23.33], [7.374, 5.618, 20.006], [0.467, 8.375, 22.229], [2.218, 4.538, 21.751], [0.644, 6.177, 12.462], [0.888, 4.196, 15.718], [0.305, 2.645, 14.563], [1.826, 7.649, 17.79], [3.233, 6.236, 12.504], [4.021, 8.118, 20.09], [4.198, 3.57, 16.579], [6.284, 5.007, 14.722], [8.981, 1.064, 15.277], [0.782, 2.649, 19.985], [8.896, 8.959, 16.488], [9.014, 2.348, 13.131], [9.041, 5.821, 13.724], [5.535, 10.235, 11.821], [5.524, 3.39, 18.184], [4.962, 5.519, 15.962], [10.467, 9.031, 18.071], [3.683, 7.242, 16.585], [3.925, 9.395, 17.332], [9.273, 4.31, 18.6], [0.011, 2.667, 17.005]]}, "structure_after_r2SCAN": {"cell_angstrom": [10.5, 10.5, 29.0], "elements": "O O O O Si O O Si O Si O Si O O O O O Si Si O O Si Si Si O Si O O O Si O O O Si Si O O O Si O Si O O Si O Si O O Si O O O O O Si O O O O O O Si O Si Si O O O Si O O Si O O Hf O O O O O Hf O Hf Hf O O O Hf Hf O Hf Hf O O Hf Hf O O O O O O O O O Hf O O Hf Hf O O O O O O O Hf O O O Hf Hf Hf O Hf Hf O O O Hf O O O Hf O O O Hf O Hf O Hf O O Ti O O O O Tb Ti O O O Tb Tb Tb O O Tb Tb O O O", "tags": "111010101100111010101010011111110101000001110000000000011001110011110001112212122212112122222111111122121221212212112121112111222212211221112122111111111111111111111", "positions_angstrom": [[4.325, 8.803, 12.572], [7.905, 8.294, 9.715], [7.788, 6.522, 11.61], [5.884, 2.443, 5.51], [10.119, 0.743, 10.307], [0.564, 1.267, 5.425], [6.556, 1.643, 15.809], [8.22, 1.629, 8.31], [8.843, 5.941, 9.3], [3.166, 3.601, 10.492], [4.979, 0.571, 7.275], [3.121, 4.092, 7.692], [7.289, 9.16, 12.11], [1.752, 8.48, 12.223], [9.67, 8.118, 11.86], [8.508, 2.124, 5.27], [9.911, 0.713, 11.876], [9.2, 8.319, 5.887], [1.347, 8.701, 8.99], [8.0, 7.351, 5.281], [5.541, 0.728, 9.914], [5.835, 0.018, 8.528], [8.133, 8.123, 11.312], [1.862, 1.843, 8.787], [3.276, 1.653, 5.641], [4.279, 8.023, 8.963], [8.674, 1.53, 9.865], [3.276, 4.686, 9.23], [6.731, 4.652, 10.248], [3.1, 7.91, 12.964], [4.441, 3.794, 11.423], [2.945, 8.909, 9.334], [7.012, 6.582, 7.558], [8.194, 5.189, 10.592], [3.934, 6.487, 6.18], [0.29, 9.862, 9.564], [9.583, 1.3, 7.507], [5.411, 6.386, 5.485], [4.66, 1.943, 6.46], [0.157, 7.94, 5.238], [6.974, 6.236, 5.957], [0.9, 7.414, 9.934], [3.067, 2.112, 9.855], [10.456, 1.642, 15.4], [1.915, 0.639, 7.695], [9.534, 1.0, 5.903], [1.792, 3.168, 7.824], [2.84, 7.321, 5.32], [8.152, 7.243, 8.518], [7.395, 0.229, 8.122], [2.162, 9.77, 5.434], [4.149, 7.168, 7.621], [7.429, 4.682, 5.638], [3.195, 5.057, 6.405], [1.643, 8.293, 5.817], [7.819, 4.06, 14.035], [4.744, 7.108, 10.183], [9.048, 9.944, 5.636], [7.467, 2.858, 7.552], [9.026, 4.266, 11.615], [1.938, 4.061, 11.472], [5.62, 1.823, 14.533], [4.41, 3.12, 7.549], [1.981, 0.748, 6.05], [2.02, 5.188, 12.63], [0.626, 1.872, 9.772], [5.536, 8.958, 8.635], [2.104, 4.634, 14.142], [7.337, 3.072, 5.944], [9.196, 7.953, 7.49], [1.437, 8.235, 7.414], [0.644, 7.57, 11.523], [3.775, 2.989, 19.83], [1.048, 0.448, 15.625], [2.278, 0.597, 22.977], [0.525, 6.995, 23.402], [6.513, 9.256, 16.65], [2.281, 9.843, 21.393], [2.175, 4.56, 16.94], [5.778, 9.851, 21.39], [9.277, 0.598, 22.975], [5.778, 7.324, 21.59], [5.276, 5.561, 11.24], [5.778, 0.6, 22.974], [6.879, 8.331, 19.636], [5.252, 3.396, 14.358], [5.778, 2.074, 21.584], [5.732, 6.504, 19.538], [7.529, 8.437, 21.873], [7.528, 4.555, 23.346], [5.778, 5.85, 22.978], [0.529, 3.183, 21.875], [4.029, 4.554, 23.35], [9.289, 0.657, 17.887], [5.804, 2.188, 19.187], [2.327, 4.259, 18.941], [5.746, 7.184, 17.679], [4.119, 1.284, 15.084], [9.127, 7.253, 17.989], [3.68, 5.75, 19.056], [0.528, 4.553, 23.347], [9.278, 7.319, 21.581], [5.774, 5.913, 13.088], [7.531, 6.997, 23.4], [6.384, 1.315, 13.209], [7.529, 3.187, 21.873], [2.278, 7.316, 21.587], [7.55, 6.474, 15.065], [4.027, 8.435, 21.877], [9.38, 5.954, 19.44], [7.528, 9.805, 23.348], [0.526, 9.802, 23.344], [6.643, 0.626, 18.287], [2.278, 2.066, 21.586], [4.404, 0.507, 19.418], [1.748, 10.394, 18.298], [4.026, 6.996, 23.405], [5.524, 9.43, 18.528], [9.279, 2.069, 21.586], [7.689, 2.715, 19.732], [1.009, 5.666, 19.445], [2.864, 0.398, 16.47], [4.027, 3.186, 21.875], [7.822, 0.282, 16.516], [10.283, 5.528, 15.338], [9.52, 2.519, 18.69], [2.278, 5.846, 22.979], [5.777, 4.602, 21.392], [4.027, 1.746, 23.401], [4.029, 9.804, 23.35], [2.224, 7.345, 19.314], [7.527, 1.748, 23.399], [9.276, 9.846, 21.39], [2.865, 7.81, 14.536], [2.565, 1.115, 19.545], [9.279, 4.596, 21.389], [0.528, 1.744, 23.405], [0.513, 8.274, 19.798], [7.64, 7.578, 16.673], [2.931, 2.035, 17.622], [9.278, 5.849, 22.973], [7.446, 5.687, 19.681], [0.529, 8.432, 21.872], [2.28, 4.595, 21.394], [0.651, 6.118, 12.373], [0.848, 4.235, 15.527], [0.227, 2.794, 14.261], [1.826, 7.684, 17.461], [3.21, 6.299, 12.354], [4.09, 8.216, 19.754], [4.119, 3.549, 16.254], [6.261, 5.057, 14.523], [9.009, 1.083, 14.965], [0.85, 2.712, 19.629], [8.921, 9.036, 16.133], [8.667, 2.219, 12.894], [9.053, 5.744, 13.512], [5.556, 10.326, 11.816], [5.539, 3.476, 17.832], [4.951, 5.502, 15.773], [10.511, 9.092, 17.69], [3.716, 7.24, 16.35], [3.995, 9.396, 17.051], [9.415, 4.4, 18.303], [-0.001, 2.675, 16.701]]}, "notes_on_the_results": {"known_limit": "Where our DFT code holds a lanthanide's 4f shell in the core, it uses pslibrary's PAW files with an added f projector. That projector was set by agreement with VASP, so a repeat in VASP isn't wholly independent. "}, "run_times": ["melt and quench of 2 cells with the learned potential PET-MAD, 64 runs (165 atoms): 2,053 to 5,616 s each on 4 vCPUs (AMD EPYC, Intel Xeon).", "r²SCAN relaxation in our DFT code, 128 runs (165 atoms): 130 to 933 s each on 16 vCPUs (AMD EPYC, Intel Xeon).", "HSE06 single point in our DFT code, 4 runs (165 atoms): 661 to 766 s each on 16 vCPUs (AMD EPYC)."]}